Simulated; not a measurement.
{"formula": "KAg3S2", "space_group": "Fd-3m", "property": "lattice thermal conductivity", "of": {"temperature_K": 300}, "method": {"name": "harmonic phonons by finite displacements in r²SCAN", "program": "Our DFT code for the forces and phonopy 4.13 for the interpolation, with our own scripts for the force constants and sums", "known_error": "In our tests of r²SCAN, 11 of 136 crystals with a measured structure had an imaginary mode, and in 7 crystals whose lowest mode was at 20i to 73i cm⁻¹, VASP's lay within 9 cm⁻¹ of it."}, "notes": ["The remaining notes are on the crystal's structure and ground state.", "r²SCAN puts Cu's and Ag's filled d levels too high, so such a compound's gap is typically 0.6 to 1.1 eV too narrow, and can close."], "caution": "Some of these results are doubtful; see the notes after them.", "values": {"conductivity_W_per_m_K": null}, "structure": {"origin_choice": 2, "cell": {"a": 13.109}, "sites": [["K", "16c", 0, 0, 0], ["Ag", "48f", 0.4634, 0.125, 0.125], ["S", "32e", 0.2448, 0.2448, 0.2448]], "relaxed_in": "r²SCAN", "starting_structure": "a calculated one from the Materials Project"}, "ground_state": {"method": "r²SCAN", "program": "our DFT code", "energy_above_hull_meV_per_atom": 17, "magnetic_order": "none"}, "notes_on_the_results": {"notes": ["No conductivity was calculated, since the Boltzmann equation needs every phonon to be real.", "There are imaginary modes at 3 of the 3 wavevectors that were calculated. The lowest calculated mode is 19i cm⁻¹ at Γ. It has 96% of its kinetic energy on Ag. Ag moves furthest. So the crystal would probably distort at 0 K, unless zero-point motion prevents it. Heat can make such a structure stable, which harmonic phonons can't show."]}, "run_times": {"this_property": ["Our DFT code, r²SCAN single point (24 atoms, 4×4×4 k-mesh): 26 s on 4 vCPUs (AMD EPYC).", "Our DFT code, r²SCAN single point, 21 runs: from 22 s (24 atoms, 4×4×4 k-mesh) to 2.2 min (48 atoms, 32 k-points) on 16 vCPUs (AMD EPYC), summing to 25 min.", "Our DFT code, r²SCAN DFPT permittivity and Born charges with their ground state (24 atoms, 3×3×3 k-mesh, further k-points of its own for the field's response): 27 s on 16 vCPUs (AMD EPYC).", "phonopy, phonon spectrum and thermal properties from given force constants (24 atoms): 3 s on 4 vCPUs (AMD EPYC).", "phonopy, phonon density of states from given force constants (24 atoms): 2 s on 4 vCPUs (AMD EPYC).", "Together these used 6.7 vCPU-hours."]}}